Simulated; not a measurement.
{"formula": "PdCu2Ag", "space_group": "P4/mmm", "property": "plasma frequency and Fermi velocity", "method": {"name": "r²SCAN", "program": "The DFT code and BoltzTraP2 26.3.1", "known_error": "In our tests on 28 metals, its plasma frequencies missed the measured ones by 13% in the median and were mostly too high, most of all in the magnets Fe and FeSn, at 1.7 and 2.6 times the measured."}, "notes": ["BoltzTraP2 interpolated the bands from 840 irreducible k-points. The sums over the Fermi surface are at 300 K, without spin–orbit coupling. The plasma frequency is Drude's, unscreened. All electrons are taken to have one mean free path λ, which isn't calculated. Correlations that make electrons heavier are left out."], "structure": {"cell": {"a": 3.966, "c": 3.501}, "sites": [["Pd", "1a", 0, 0, 0], ["Cu", "2e", 0, 0.5, 0.5], ["Ag", "1c", 0.5, 0.5, 0]], "relaxed_in": "r²SCAN", "starting_structure": "a calculated one from the Alexandria database"}, "values": {"plasma_frequency_eV": 7.07, "rms_fermi_velocity_1e5_m_per_s": 10.0, "resistivity_times_mean_free_path_1e-16_ohm_m2": 10.2, "lowest_plasma_frequency_eV": 6.79, "highest_plasma_frequency_eV": 7.59, "resistivity_times_mean_free_path_along_best_axis_1e-16_ohm_m2": 8.83, "resistivity_times_mean_free_path_along_worst_axis_1e-16_ohm_m2": 11.0}, "ground_state": {"method": "r²SCAN", "program": "dft", "energy_above_hull_meV_per_atom": 59, "magnetic_order": "none"}, "notes_on_the_results": {"notes": ["The plasma frequency is 6.79 eV in the ab plane and 7.59 along c, with a root mean square of 7.07. On their own k-mesh, these sums have 0.26 states per eV and atom at the Fermi level.", "The resistivity times λ is 11.0 × 10⁻¹⁶ Ω m² in the ab plane and 8.83 along c, with a harmonic mean of 10.2."]}, "run_times": {"this_property": ["r²SCAN single point with band energies, 5 runs (4 atoms, 768 k-points): from 10 s (bands at 135 k-points) to 22 s (bands at 840 k-points) on 4 vCPUs (Intel Xeon), summing to 72 s.", "BoltzTraP2, band interpolation and Boltzmann transport, 3 runs (4 atoms, 5 bands): from 8 s (135 irreducible k-points) to 13 s (840 irreducible k-points) on 4 vCPUs (AMD EPYC), summing to 32 s.", "Together these used 6.9 vCPU-minutes."]}}